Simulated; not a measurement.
{"formula": "CuZn2InSe4", "space_group": "I-42m", "property": "point defect", "of": {"defect": "Al on Zn's site"}, "method": {"name": "r²SCAN supercell at one k-point, searched from several starting structures in PBEsol, corrected for its size, and set against HSE06's band edges", "program": "VASP 6.6.1, with our DFT code for the band edges and the permittivity, and pydefect 0.10.1 for the correction", "known_error": "Twenty donors' levels were 0.15 eV from measured ones on average, but the seven deeper than 0.1 eV were 0.4 off and the worst 1.4; formation energies were 0.5 eV off for Schottky and Frenkel pairs, nearly all in halides, and a like calculation of neutral oxygen vacancies was 0.8 eV off."}, "notes": ["Charges from +1 to −1 were calculated, in a supercell of 48 atoms whose images lie 10.7 Å apart. There, at one mean-value k-point, away from Γ, VASP relaxed nine defect structures with PBEsol, and then, with r²SCAN, the best at each charge that the defect held. A relaxation stops, often at its first step in the second functional, once it is predicted to gain under 4 meV more in the first or 8 meV in the second, and that gain is counted. One that runs out of steps may have up to 50 meV left. The size correction (after Kumagai and Oba) uses a static permittivity of 11.0 to 11.2 by axis.", "Only the nearest neighbours are listed, so longer bonds may be left out.", "The remaining notes are on the crystal's structure and ground state.", "r²SCAN puts Cu's and Ag's filled d levels too high, so such a compound's gap is typically 0.6 to 1.1 eV too narrow, and can close."], "caution": "Some of these results are doubtful; see the notes after them.", "values": {"host_band_gap_eV": 1.43, "stable_charges": [1, 0], "transition_levels": [{"charges": "+1/0", "above_valence_band_eV": 1.42, "below_conduction_band_eV": 0.01, "kind": "shallow donor"}], "formation_energy_with_fermi_level_at_valence_band_top_eV": {"+1": -0.62, "0": 0.8}, "formation_energy_with_fermi_level_in_mid_gap_eV": 0.09, "growth_for_these_energies": {"favours_the_defect": "most", "chemical_potentials_from_elements_at_0_K_eV": {"Al": -1.31, "Zn": -0.83}, "in_equilibrium_with": ["the phases into which the crystal would decompose, in its place", "elemental Cu", "solid ZnAl₂Se₄ from the Materials Project", "solid ZnIn₂Se₄ from the Materials Project"]}}, "structure": {"cell": {"a": 5.735, "c": 11.497}, "sites": [["Cu", "2a", 0, 0, 0], ["Zn", "4d", 0, 0.5, 0.25], ["In", "2b", 0, 0, 0.5], ["Se", "8i", 0.2356, 0.2356, 0.1284]], "relaxed_in": "r²SCAN", "starting_structure": "a calculated one from the Materials Project"}, "ground_state": {"method": "r²SCAN", "program": "our DFT code", "energy_above_hull_meV_per_atom": 5, "magnetic_order": "none"}, "notes_on_the_results": {"notes": ["Aligned by the mean electrostatic potential, HSE06's valence-band top lies 0.54 eV below r²SCAN's, and its conduction-band bottom 0.18 eV above r²SCAN's, whose gap is 0.71 eV with the supercell's settings. Unless it is said below, a deep level stays put while those edges move, so its depth changes by that edge's shift.", "The level (+1/0) is shallow: no deeper state of its electron was found by a search that began in PBEsol, and a hydrogen-like model with a calculated band mass of 0.11 free-electron masses binds it by roughly 0.012 eV.", "At a charge of +1, it has 4 Se at 2.42 Å, where Zn had 4 Se at 2.47 Å.", "These energies put the crystal 5 meV per atom above its competing phases of other formulas, which is within the functional's error, so it is taken as level with them, which narrows the chemical potentials' range or fixes them.", "At a charge of −1 the extra electrons spread widely from each of the search's usual starting structures that settled in PBEsol, whose conduction band lies too low. So four distorted starting structures were relaxed again at a k-point where that band lies 0.23 eV higher. The lowest structure that kept those electrons localised was relaxed in r²SCAN at the usual k-point, and kept them there too.", "With the Fermi level at the valence-band top, the formation energy is 3.55 eV at a charge of −1. By these runs that charge is never stable, and in a larger cell the defect may not keep it.", "With the Fermi level less than 0.62 eV above the valence-band top its energy is below zero, so it would form until it had pushed the Fermi level back."]}, "run_times": {"this_property": ["Our DFT code, r²SCAN single point (8 atoms, 75 k-points): 10 s on 4 vCPUs (AMD EPYC).", "Our DFT code, HSE06 single point (8 atoms, 75 k-points): 33 s on 16 vCPUs (AMD EPYC).", "Our DFT code, r²SCAN single point with band energies (8 atoms, 5×5×5 k-mesh, bands at 4 k-points): 12 s on 4 vCPUs (AMD EPYC).", "Our DFT code, r²SCAN DFPT Γ-point phonons, permittivity and Born charges with their ground state (8 atoms, 200 k-points, further k-points of its own for the field's response): 70 s on 16 vCPUs (AMD EPYC).", "pydefect, finite-size charge corrections, 10 runs: 2 to 3 s each on 4 vCPUs, summing to 23 s.", "Its runs, timed or not, include those on the perfect crystal, and any on an element, but not those behind its hull of competing phases."]}}